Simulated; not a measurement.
{"material": "amorphous Si₄O₅N₂", "defect": "Y in place of Si", "method": "These results are calculated by density functional theory, in the hybrid HSE06 unless a key names another functional. The film is modelled by 6 periodic cells, with no surface, which were chosen from 32 for a low energy, a wide gap and few dangling bonds. First learned NEP potentials quenched them from the melt at about 4 K/ps and a chosen density, with springs against gas molecules, and the learned PET-MAD-S 1.6 annealed those. r²SCAN then aged each by keeping whichever of over 100 local disturbances lowered it, and r²SCAN+rVV10 relaxed it to zero stress. Plain r²SCAN then relaxed its atoms once more. Each site is a random Si atom of a cell. The film only relaxes about the defect, and isn't melted or annealed with it, so an impurity that was there during growth may be bonded otherwise. Our plane-wave PAW DFT code relaxed each charge at fixed volume and spin, first in r²SCAN (500 eV) from distorted starts and from the neighbouring charges' structures, and then in HSE06 (450 eV) from the best of those, at the k-point (¼, ¼, ¼), with Γ too for the band edges. Spin–orbit coupling and zero-point motion are left out. Charged cells have Kumagai and Oba's correction, and vertical levels that of Gake et al., both in our own code, with the film's dielectric constants from perturbation theory in r²SCAN, at Γ in one to three of its cells.", "known_error": "In our tests, mostly on vacancies, H and main-group guests in oxides and nitrides, a site's thermodynamic level in HSE06 moved by 0.05 eV in VASP at the same structures (root mean square), by 0.2 in a cell four times as large, and by 0.2 with 60% more starts, which moved a mean of six sites by 0.1. Most hardly moved, and a few by 1 eV or more. Those starts moved HSE06's vertical levels by 0.4 eV, and formation energies in both HSE06 and r²SCAN by 0.2, apart from two sites in Si₃N₄. Where we compared them, HSE06's gaps of such cells lay from about 1.5 eV under measured ones (SiO₂ and AlN) to about 1 over (Nb₂O₅), so whether a level near an edge is in a real film's gap isn't settled.", "check_against_measurements": "We found no measured level of an identified defect in an amorphous nitride. In HSE06, eleven vertical levels in amorphous oxides were 0.9 eV from measured absorption, photoemission and detrapping energies (root mean square), which misses our bar of 0.6, though an absorption also has the attraction that these leave out. The error in a change was 1.2 eV, against 2.1 for predicting none. HSE06's thermodynamic levels in two silicate glasses failed against redox potentials in melts: under 80% of pairs were in order, and changes were worse than predicting none. A melt compensates each charge and these cells don't, and the errors follow the defect's charge, by about 1 eV for each unit.", "warnings": ["Some of these results are doubtful; see the notes after them."], "definitions": "A level is the Fermi level at which two relaxed charges are equal in energy, whatever barrier lies between them. A vertical level keeps the atoms of its first charge, and has no attraction between electron and hole. Each method's edges are its own highest filled and lowest empty levels of the same cell with nothing added. They can be tail states, and they and the film's own traps can lie on the miscoordinated atoms that a fast quench leaves. U is the level at which a charge gains an electron less that at which it loses one. It is given only at sites where every carrier is on or beside the defect, and the spin on the Y changes in both steps with no bond between anions made or broken, so its mean needn't be the difference of the mean levels. A carrier counts as spread if under about half of it lies in a sphere of 15 atoms' volume. So small a cell can't hold a shallow, hydrogen-like state. A state with no unpaired electron is spin-restricted. Each method has its own state of each charge, which is the lowest that it found, except that one with a spread carrier has to be 0.7 eV lower to count, and one with a carrier trapped elsewhere 0.5 eV. Charges that weren't tried can be lower, as the film itself can trap further carriers. A bond is any contact within 0.45 Å of the covalent radii's sum that no third atom bridges at over 80°. Formation energies have the Fermi level at the method's own valence edge, and exchange atoms with hcp Y and Si. They leave out what the glass itself gained, where undoing the defect shows a gain. If the Y held all the change, its formal valence would be the charge plus 4.", "charges_tried": ["0", "−1"], "sites": 6, "levels": [{"charges": "0/−1", "above_valence_edge_in_hse06_ev": {"mean": 1.45, "standard_deviation": 0.23, "sites": 6}, "below_conduction_edge_in_hse06_ev": {"mean": 4.0, "standard_deviation": 0.51, "sites": 6}, "above_valence_edge_by_site_in_hse06_ev": [1.19, 1.38, 1.79, 1.31, 1.37, 1.66], "above_valence_edge_where_all_carriers_are_on_or_beside_the_defect_in_hse06_ev": {"mean": 1.49, "standard_deviation": 0.28, "sites": 4}, "above_valence_edge_in_r2scan_ev": {"mean": 0.89, "standard_deviation": 0.21, "sites": 6}, "notes_on_hse06": ["At 4 of the 6 sites the spin changes on the atoms beside the Y, and hardly on the Y itself.", "At 2 of the 6 sites a carrier lies mainly on the film's atoms beyond the defect's first neighbours at charge 0, in a trap that the film has anyway or that the defect made."]}], "vertical_levels": [{"from_charge": "0", "to_charge": "−1", "above_valence_edge_in_hse06_ev": {"mean": 2.96, "standard_deviation": 0.49, "sites": 4}, "below_conduction_edge_in_hse06_ev": {"mean": 2.61, "standard_deviation": 0.85, "sites": 4}, "above_valence_edge_by_site_in_hse06_ev": [2.37, null, 3.56, 2.87, null, 3.05], "notes_on_hse06": ["At 2 of the 6 sites there is no value, as a carrier lay away from the defect, the orbital nearest the gap wasn't the defect's, the changed state wasn't found on it, or a calculation failed. The mean leaves such sites out."]}, {"from_charge": "−1", "to_charge": "0", "above_valence_edge_in_hse06_ev": {"mean": 0.32, "standard_deviation": 0.23, "sites": 3}, "below_conduction_edge_in_hse06_ev": {"mean": 5.25, "standard_deviation": 0.3, "sites": 3}, "above_valence_edge_by_site_in_hse06_ev": [0.37, null, 0.07, null, null, 0.53], "notes_on_hse06": ["At 3 of the 6 sites there is no value, as a carrier lay away from the defect, the orbital nearest the gap wasn't the defect's, the changed state wasn't found on it, or a calculation failed. The mean leaves such sites out."]}], "states_in_hse06": [{"charge": "0", "sites_by_where_its_carriers_lie": {"on or beside the defect": 4, "some trapped elsewhere in the film": 2}, "sites_where_it_is_the_lowest_of_the_charges_tried_somewhere_in_the_gap": 6, "sites_by_unpaired_electrons": {"1": 6}, "sites_by_element_with_most_spin": {"N": 6}, "the_guests_spin_and_bonds_are_of": "the 4 of these sites with no carrier elsewhere", "spin_on_the_added_Y_where_the_state_has_unpaired_electrons": {"mean": 0.0, "standard_deviation": 0.01, "sites": 4}, "bonds_of_the_added_Y": {"O": {"mean_number": 3.5, "mean_length_angstrom": 2.38}, "N": {"mean_number": 2.2, "mean_length_angstrom": 2.29}}, "formation_energy_in_r2scan_ev": {"mean": 1.31, "standard_deviation": 1.56, "sites": 6}}, {"charge": "−1", "sites_where_it_is_the_lowest_of_the_charges_tried_somewhere_in_the_gap": 6, "sites_by_unpaired_electrons": {"0": 6}, "bonds_of_the_added_Y": {"O": {"mean_number": 3.8, "mean_length_angstrom": 2.38}, "N": {"mean_number": 2.2, "mean_length_angstrom": 2.33}}, "formation_energy_in_r2scan_ev": {"mean": 2.2, "standard_deviation": 1.49, "sites": 6}}], "film": {"cells": 6, "atoms_in_a_cell": {"N": 20, "O": 50, "Si": 40}, "atoms_of_all_its_cells_by_number_of_bonds_in_r2scan": {"N": {"2": 3, "3": 117}, "O": {"2": 298, "3": 2}, "Si": {"3": 1, "4": 239}}, "density_in_r2scan_rvv10_g_per_cm3": 2.5, "static_dielectric_constant_in_r2scan": 4.69, "electronic_dielectric_constant_in_r2scan": 2.55, "gap_in_hse06_ev": 5.45, "gap_in_r2scan_ev": 4.48, "cells_found_to_trap_one_hole_stably_with_nothing_added_in_hse06": "6 of 6", "level_of_that_hole_above_valence_edge_in_hse06_ev": {"mean": 0.21, "standard_deviation": 0.18, "sites": 6}, "cells_found_to_trap_one_electron_stably_with_nothing_added_in_hse06": "6 of 6", "level_of_that_electron_above_valence_edge_in_hse06_ev": {"mean": 4.62, "standard_deviation": 0.86, "sites": 6}}, "notes_on_the_results": {"warnings": ["HSE06 often shares a hole between two O in silica, as at five of our six sites of Al there, where spin resonance finds it on one."]}, "run_times": ["a batch of r²SCAN relaxations in our DFT code, 47 runs (110 atoms): 12 to 556 s each on 16 vCPUs (AMD EPYC, Intel Xeon).", "a batch of r²SCAN single points in our DFT code, 6 runs (110 atoms): 8 to 16 s each on 16 vCPUs (AMD EPYC).", "a batch of HSE06 relaxations in our DFT code, 25 runs (110 atoms): 61 to 1,504 s each on 16 vCPUs (AMD EPYC).", "a batch of HSE06 single points in our DFT code, 10 runs (110 atoms): 26 to 316 s each on 16 vCPUs (AMD EPYC)."]}